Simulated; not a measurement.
{"formula": "LiMn3Se2S4", "space_group": "P-3m1", "property": "Bader charges", "method": {"name": "r²SCAN+rVV10, with Bader's analysis of the density", "program": "our DFT code", "known_error": "In our tests on over 100 crystals, our DFT code's and VASP's mean charges of an element differed by 0.01 e in the median, and by about 0.3 e at most, in perchlorates, where our DFT code's match a calculation with all the electrons."}, "notes": ["Sites are numbered by element in the order of the structure's list, and are given only where an element's atoms differ by 0.05 e or more.", "A Bader charge is not an oxidation state: in a salt it's usually smaller, and in an alloy it also counts how the atoms share the space.", "Our own script averages the atoms' charges, and gives any maximum of the density on a bond between two like atoms of a non-metal or metalloid to those atoms.", "Electrons between the atoms, as in an electride, count as an atom's unless the density has a maximum there.", "The remaining notes are on the crystal's structure and ground state.", "Without a U, r²SCAN+rVV10 can turn an insulating sulfide or selenide with moments into a metal, as r²SCAN did GaV₄S₈ in our tests, though most such metals had no gap in HSE06 either.", "r²SCAN+rVV10 can give a metal moments that are too large, or that the real one lacks, and can choose the wrong order."], "caution": "The crystal's structure or ground state is in some doubt; see the notes after the results.", "values": {"mean_charges_e": {"Li": 0.89, "Mn": 1.27, "Se": -0.54, "S": -0.91}, "charges_of_unlike_sites_e": {"Mn1": 1.13, "Mn2": 1.34, "S1": -1.09, "S2": -0.73}, "mean_basin_volumes_Å3": {"Li": 3.4, "Mn": 9.7, "Se": 25.5, "S": 24.1}}, "structure": {"cell": {"a": 3.468, "c": 17.283}, "sites": [["Li", "1a", 0, 0, 0], ["Mn", "1b", 0, 0, 0.5], ["Mn", "2c", 0, 0, 0.1745], ["Se", "2d", "1/3", "2/3", 0.4166], ["S", "2d", "1/3", "2/3", 0.0934], ["S", "2d", "1/3", "2/3", 0.752]], "relaxed_in": "r²SCAN+rVV10", "starting_structure": "a calculated one from the Open Quantum Materials Database"}, "ground_state": {"method": "r²SCAN+rVV10", "program": "our DFT code", "energy_above_hull_meV_per_atom": 28, "magnetic_order": "ferromagnetic"}, "notes_on_the_results": {"notes": ["The remaining notes are on the crystal's structure and ground state.", "The crystal's relaxation moved far from the starting structure."]}, "run_times": {"this_property": ["Our DFT code, r²SCAN+rVV10 single point with Bader charges (10 atoms, 784 k-points, spin-polarised): 56 s on 16 vCPUs (Intel Xeon)."]}}